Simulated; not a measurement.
{"formula": "Ba2CrO5", "space_group": "I4mm", "property": "spin–orbit splittings at the band edges", "method": {"name": "r²SCAN with spin–orbit coupling", "program": "dft", "known_error": "In our tests on 11 semiconductors with no atom heavier than tellurium, r²SCAN's split-off energies were typically 5% under the measured ones (in Carrier and Wei, arXiv:cond-mat/0403409), while its gaps are usually too narrow, and its spin splittings have had only one test against measurement (Sakano et al., arXiv:1205.3005)."}, "notes": ["The bands, and so the gap, were made self-consistent with spin–orbit coupling, with no atom moved.", "Coordinates of k are in the reciprocal axes of the conventional cell.", "The remaining notes are on the crystal's structure and ground state.", "The gap in r²SCAN is typically 20 to 30% too narrow, by our tests."], "caution": "The crystal's structure or ground state is in some doubt; see the notes after the results.", "values": {"r²SCAN_gap_without_the_coupling_eV": 1.34, "r²SCAN_gap_with_the_coupling_eV": 1.34, "valence_top_at": "Γ", "conduction_bottom_at": "zone-boundary point k = (0, 0, 1)", "valence_spin_splitting_meV": 0, "valence_spin_splitting_coefficient_α_eV_Å": "under 0.05", "conduction_spin_splitting_meV": 0, "conduction_spin_splitting_coefficient_α_eV_Å": "under 0.05"}, "structure": {"cell": {"a": 5.968, "c": 7.472}, "sites": [["Ba", "4b", 0, 0.5, 0], ["Cr", "2a", 0, 0, 0.2236], ["O", "2a", 0, 0, 0.0059], ["O", "8c", 0.2043, 0.2043, 0.2823]], "relaxed_in": "r²SCAN", "starting_structure": "a calculated one from the Alexandria database"}, "ground_state": {"method": "r²SCAN", "program": "dft", "energy_above_hull_meV_per_atom": 96, "magnetic_order": "none"}, "notes_on_the_results": {"notes": ["Without the coupling, neither edge is a threefold level that lies clear of the other bands, so no split-off energy is given.", "Spins at the valence edge: the band's two branches lie within 1 meV of each other. Near Γ they have no splitting that is linear in k, or one with a coefficient under 0.05 eV Å. The fit gives about 0.006, which is too small to be resolved here.", "Spins at the conduction edge: the band's two branches lie within 1 meV of each other. Near the zone-boundary point k = (0, 0, 1) they have no splitting that is linear in k, or one with a coefficient under 0.05 eV Å. The fit gives about 0.006, which is too small to be resolved here.", "The remaining notes are on the crystal's structure and ground state.", "Another structure of this formula, one from OQMD in space group C2/m, lies 88 meV per atom below the crystal."]}, "run_times": {"this_property": ["r²SCAN+SOC single point with band energies (8 atoms, 75 k-points, with a search for the band edges over many further k-points): 15 s on 16 vCPUs (AMD EPYC)."]}}